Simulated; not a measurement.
{"formula": "Hf3Ti3In2", "space_group": "Pmmm", "property": "magnetic ordering temperature, exchange couplings and magnons", "method": {"name": "r²SCAN linear response, with a classical Monte Carlo", "program": "The DFT code and UppASD 6.0.2"}, "notes": ["The spins are turned slightly, with all the electrons free to relax, and the energy is mapped on E = −Σ J e·e over pairs of unit vectors, so a positive J favours parallel spins.", "The model leaves out anisotropy, which can hold a collinear order against a small gain.", "The Curie–Weiss temperature is much rougher than an ordering temperature, and can have the wrong sign where couplings compete.", "A coupling's neighbours are the number of such pairs that an atom of its first site has, on average.", "An element's sites are numbered as they come in the structure.", "The values leave out spin–orbit coupling."], "caution": "The crystal's structure or ground state is in some doubt; see the notes after the results.", "values": {"curie_temperature_K": null, "mean_field_temperature_K": null, "curie_weiss_temperature_K": -437, "model_keeps_the_order": false, "magnon_bandwidth_meV": null, "mean_spins_with_what_they_induce_μB": {"Ti1": 0.76, "Ti2": 1.19, "Ti3": 1.2}, "chief_couplings": [{"pair": "Ti1–Ti3", "distance_Å": 3.07, "neighbours": 4, "spins": "opposed", "J_meV": -12.4}, {"pair": "Ti1–Ti1", "distance_Å": 4.32, "neighbours": 2, "spins": "parallel", "J_meV": -10.9}, {"pair": "Ti3–Ti3", "distance_Å": 4.36, "neighbours": 2, "spins": "parallel", "J_meV": -17.8}, {"pair": "Ti2–Ti3", "distance_Å": 6.06, "neighbours": 4, "spins": "opposed", "J_meV": 6.3}, {"pair": "Ti2–Ti3", "distance_Å": 6.08, "neighbours": 4, "spins": "opposed", "J_meV": -15.3}, {"pair": "Ti2–Ti2", "distance_Å": 4.36, "neighbours": 2, "spins": "parallel", "J_meV": -7.4}, {"pair": "Ti2–Ti2", "distance_Å": 6.14, "neighbours": 4, "spins": "parallel", "J_meV": -11.5}]}, "structure": {"cell": {"a": 4.32, "b": 4.357, "c": 8.493}, "sites": [["Hf", "1a", 0, 0, 0], ["Hf", "2r", 0, 0.5, 0.2601], ["Ti", "1c", 0, 0, 0.5], ["Ti", "1f", 0.5, 0.5, 0], ["Ti", "1h", 0.5, 0.5, 0.5], ["In", "2s", 0.5, 0, 0.2554]], "relaxed_in": "r²SCAN", "starting_structure": "a calculated one from the Alexandria database"}, "ground_state": {"method": "r²SCAN", "program": "dft", "energy_above_hull_meV_per_atom": 18, "magnetic_order": "ferrimagnetic"}, "notes_on_the_results": {"notes": ["In this calculation it is a metal.", "All of one atom's couplings add up to: Ti1 +58.7, Ti2 +25.4, Ti3 +114 meV. In such a sum each counts as positive where it favours this order. The model fades them out between 12 and 24 Å, and each sum is of the faded ones, though the chief couplings are given whole. Couplings that aren't listed change these sums markedly. In the model, parallel spins lie 85 meV per spin above this order, with the structure held.", "Cooled in UppASD, the model ends in another collinear order, 31 meV per spin below this order. That gain is 48.9% of the cooled state's energy. In that state the Ti1–Ti3 pairs at 3.07 Å that are opposed in this order have a mean cosine of 0.00, and the Ti2–Ti3 pairs at 6.06 Å that are opposed in this order have a mean cosine of +1.00.", "In a classical Monte Carlo (UppASD) the cooled state orders at 596 K, against 689 K in mean field. Since that state isn't the collinear order that was calculated, neither of its temperatures is given as a value. Couplings from small turns may not hold so far from the calculated order, so they suggest only that turning some spins would lower it. Pairs with the small moments of Ti1 and Ti2 carry 89% of the couplings. Such moments change their size as they turn, which the model leaves out, so the temperatures are rough. In a ferrimagnet the Curie–Weiss temperature describes only the susceptibility far above the transition, and says little about the transition itself.", "The response is on a k-mesh of 512 points, with a smearing of 0.1 eV.", "A metal's distant couplings converge slowly. In our test on 142 metals of up to 16 atoms, by the force theorem, a k-mesh 1.5 times as fine, with the couplings faded out by 36 Å, changed the mean-field temperature by a median 1%. It changed those stiffnesses and magnon speeds that we would give as values by a median 3%, and one in ten by over 14%, and it reversed the order's stability against small turns in 9 of the metals.", "The remaining notes are on the crystal's structure and ground state.", "Only some starts reach its moments, and DFT often gives such a metal moments that the real one lacks, so this one's may not be real."]}, "run_times": {"this_property": ["r²SCAN single point (8 atoms, 100 k-points, spin-polarised, light settings): 14 s on 4 vCPUs (AMD EPYC).", "r²SCAN single point with exchange couplings (8 atoms, 512 k-points, spin-polarised): 7.4 min on 16 vCPUs (Intel Xeon).", "UppASD, classical Heisenberg Monte Carlo temperature scan with the model's ground state (3 spins and 1,652 couplings per cell, supercells of some thousands of spins): 4.4 min on 4 vCPUs (AMD EPYC).", "Together these used 2.3 vCPU-hours."]}}